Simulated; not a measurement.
{"film": "amorphous In–Ga–Zn oxide (In:Ga:Zn = 2:3:1)", "defect": "one added H", "method": "Plane-wave PAW DFT in VASP 6.6.1, with the potentials In_d, Ga_d_GW, Zn, O and H, at 450 eV, in a periodic amorphous cell of about 72 metal atoms, made self-consistent at the one k-point (¼, ¼, ¼). Each run begins with a rough one in PBEsol, which in a charged cell gives a BRMIX warning, as it starts from neutral atoms. Every run is a single point at a structure that r²SCAN relaxed in our DFT code, in a cell that a learned potential had quenched. A defect's structure is a minimum from a search about one site. It needn't be the lowest there, nor its charge the stable one. The cell has one defect for about 100 O, and a uniform background cancels any charge. Its O are matched to the perfect film's by the least movement, which also names any vacant site, and a distance from the defect is from the nearest of that site and its H. The O K edge is the absorption of X-rays by one O's 1s electron, in the dipole approximation, as the mean of three polarisations. The cell is made self-consistent, without spin, with a whole 1s electron or half of one taken from that O and from the cell, in the meta-GGA r²SCAN or LAK. With that density held, the empty levels are found at four special k-points. A line's energy is its level, plus the cost in total energy of the whole hole in the same functional, plus one constant for each method, which puts crystalline ZnO's highest peak at 537.6 eV, the median of seven published spectra, which span 1.1 eV. Lines are Gaussians, 1 eV wide at half height, and there are no vibrations or excitations of a second electron. Everything is for 528 to 548 eV. The edge is where the cross-section first reaches 0.25 Mb, the mean energy is weighted by it, and a peak is a maximum that stands out by 3% of the highest. An initial-state shift is the depth of r²SCAN's 1s level with no hole, less the mean in the perfect cell. For that, the levels of the half of the atoms that lie furthest from the defect are aligned with the perfect cell's. The O is the hydroxyl's, or at a vacancy the one within 4 Å whose level the vacancy changes most, up or down. It's compared with the O at the same site of the perfect film. A film's spectrum would be the mean over all its O. The initial-state shifts aren't corrected for the charged defect's periodic images or background. In, Ga and Zn count as bonded to O within 2.65, 2.35 and 2.5 Å, and to H within 2.45, 2.2 and 2.25, and H to O within 1.3.", "film's_making": "The film is modelled by 8 cubic, periodic and stoichiometric cells of 174 atoms, with no surface and no hydrogen of their own. A learned potential cooled each from a melt, at 10 K/ps from 1,900 to 700 K, at no pressure. r²SCAN relaxed the cells to zero pressure, though a cube keeps a shear stress of about 1 GPa, and aged them: it put a vacancy (neutral, and +2) or a proton at each O, or a hydride beside each metal atom, relaxed, undid that and relaxed again, and kept any form that was over 0.04 eV lower with no O–O or metal–metal bond. A wider search can still find lower ones. A sputtered or ALD film isn't made so, and its structure may differ.", "known_errors": "At three sites in r²SCAN with a whole hole, a 3×3×3 mesh in place of the four k-points changed the cross-section by 1% on average, and moved the edge and peaks by at most 0.1 eV, though a faint peak can come or go. No larger cell was tried, and no second code has repeated a spectrum.", "lab_check": "Six measured peaks of crystalline β-Ga₂O₃, In₂O₃ and Mg(OH)₂ were compared with our nearest ones. On the scale that we had fixed beforehand, from the highest peaks of ZnO and MgO, r²SCAN's with a whole hole were 1.0 eV off on average, or 30% of the peaks' spacing, which misses our bar of 15%. That matched different peaks of MgO, so after seeing the spectra we set the scale here on ZnO alone. On it the miss is 0.5 eV (15%) with a whole hole in either functional, which is no fresh test. Half a hole does as well on the oxides, but gives no separate first peak in the hydroxide. The heights weren't checked, and we found no measured spectrum of a film like these or of a defect.", "series": "O K edges: added H atoms in amorphous In–Ga–Zn oxide (In:Ga:Zn = 2:3:1)", "cell": {"name": "cell 2, site 117", "atoms_with_no_defect": "In24 Ga36 Zn12 O102", "side_Å": 12.98, "film's_density_g/cm³": 5.81}, "charge": "+1", "hydrogen_is": "a hydroxyl", "atoms_within_4_Å_of_the_defect_or_described_below,_by_their_numbers_in_this_cell,_xyz_in_Å": "H 174: 0.00 0.00 0.00; O 117: -0.95 -0.11 -0.21; O 136: 1.64 -0.75 0.61; Ga 29: -1.18 -1.56 -1.43; O 130: -0.49 0.41 2.37; Ga 45: -2.14 0.09 1.36; O 102: 0.89 1.09 -2.19; Ga 55: 1.85 -1.85 -0.89; Ga 41: 1.06 -0.87 2.42; O 114: 0.47 -1.82 -2.13; In 7: -2.32 1.36 -1.71; O 79: -1.23 2.89 -0.91; O 92: 0.03 -2.40 2.25; Ga 46: 0.53 2.04 2.66; Zn 68: 3.38 0.11 0.84; O 85: -3.40 0.75 0.08; O 152: 2.01 0.98 2.68; O 124: -2.57 -0.67 -2.32; O 96: -1.84 -3.01 -0.62; Ga 28: 2.73 0.91 -2.18; O 107: -2.80 -1.62 1.66; In 20: 0.66 3.16 -1.80; O 169: 3.17 -0.87 -1.72; O 98: -0.11 3.50 1.77; O 141: 3.65 1.45 -0.57", "O": "atom 117", "is": "a hydroxyl's O", "neighbours_(and_how_many_O_each_metal_has)": "Ga at 1.91 Å (4 O), Ga at 1.98 Å (5 O), In at 2.50 Å (6 O); H at 0.983 Å", "from_the_defect_Å": 0.98, "in_the_perfect_film": "Ga at 1.84 Å (4 O), Ga at 1.84 Å (5 O), In at 2.21 Å (6 O)", "moved_from_there_Å": 0.2, "initial-state_shift_in_r²SCAN_eV": 1.3, "of_which_the_change_from_the_perfect_film_eV": 1.61, "absorption_in_the_perfect_film": {"cross-section_in_Mb_at_every_0.5_eV_from_528_eV": {"r²SCAN, whole hole": "0.00 0.00 0.00 0.00 0.00 0.01 0.04 0.11 0.22 0.39 0.71 1.15 1.24 0.90 0.71 0.65 0.59 0.53 0.50 0.61 0.79 0.78 0.62 0.53 0.57 0.69 0.78 0.71 0.65 0.61 0.53 0.46 0.44 0.41 0.37 0.34 0.30 0.27 0.26 0.28 0.32", "r²SCAN, half a hole": "0.00 0.00 0.00 0.00 0.01 0.03 0.06 0.12 0.20 0.31 0.56 0.95 1.12 1.00 0.88 0.78 0.69 0.62 0.60 0.75 0.92 0.86 0.69 0.62 0.70 0.86 0.90 0.85 0.84 0.77 0.67 0.63 0.58 0.52 0.48 0.43 0.37 0.32 0.32 0.34 0.38", "LAK, whole hole": "0.00 0.00 0.00 0.00 0.00 0.01 0.05 0.11 0.23 0.40 0.72 1.12 1.15 0.85 0.69 0.64 0.58 0.51 0.48 0.59 0.77 0.76 0.60 0.51 0.55 0.67 0.78 0.71 0.64 0.59 0.51 0.45 0.43 0.39 0.35 0.32 0.29 0.26 0.26 0.28 0.31"}, "peaks_in_eV_(and_Mb)": {"r²SCAN, whole hole": "533.8 (1.27), 538.2 (0.81), 541.0 (0.78)", "r²SCAN, half a hole": "533.9 (1.12), 538.1 (0.93), 540.8 (0.91)", "LAK, whole hole": "533.8 (1.20), 538.2 (0.80), 541.0 (0.78)"}, "edge_eV": {"r²SCAN, whole hole": 532.11, "r²SCAN, half a hole": 532.25, "LAK, whole hole": 532.08}, "mean_energy_eV": {"r²SCAN, whole hole": 538.74, "r²SCAN, half a hole": 539.15, "LAK, whole hole": 538.73}}, "absorption_with_the_defect": {"cross-section_in_Mb_at_every_0.5_eV_from_528_eV": {"r²SCAN, whole hole": "0.00 0.00 0.00 0.00 0.00 0.00 0.00 0.00 0.00 0.00 0.01 0.03 0.09 0.22 0.45 0.86 1.20 1.23 1.28 1.30 1.01 0.75 0.76 0.96 1.29 1.30 1.01 0.82 0.69 0.59 0.52 0.46 0.41 0.37 0.36 0.36 0.36 0.35 0.32 0.28 0.25", "r²SCAN, half a hole": "0.00 0.00 0.00 0.00 0.00 0.00 0.00 0.00 0.00 0.01 0.02 0.05 0.10 0.18 0.36 0.67 0.86 0.81 0.83 0.95 0.89 0.76 0.76 0.91 1.21 1.45 1.57 1.50 1.23 1.00 0.82 0.69 0.57 0.50 0.46 0.45 0.46 0.46 0.40 0.34 0.32", "LAK, whole hole": "0.00 0.00 0.00 0.00 0.00 0.00 0.00 0.00 0.00 0.00 0.01 0.02 0.08 0.20 0.42 0.83 1.25 1.37 1.34 1.17 0.89 0.73 0.73 0.89 1.20 1.28 1.00 0.80 0.69 0.59 0.53 0.47 0.41 0.37 0.35 0.35 0.35 0.34 0.32 0.28 0.25"}, "peaks_in_eV_(and_Mb)": {"r²SCAN, whole hole": "537.3 (1.32), 540.2 (1.36)", "r²SCAN, half a hole": "536.0 (0.87), 537.6 (0.96), 541.1 (1.58)", "LAK, whole hole": "536.6 (1.37), 540.3 (1.31)"}, "edge_eV": {"r²SCAN, whole hole": 534.59, "r²SCAN, half a hole": 534.75, "LAK, whole hole": 534.64}, "mean_energy_eV": {"r²SCAN, whole hole": 539.86, "r²SCAN, half a hole": 540.65, "LAK, whole hole": 539.86}}, "change_from_the_perfect_film_eV": {"edge": {"r²SCAN, whole hole": 2.47, "r²SCAN, half a hole": 2.5, "LAK, whole hole": 2.56}, "mean energy": {"r²SCAN, whole hole": 1.11, "r²SCAN, half a hole": 1.5, "LAK, whole hole": 1.13}}, "run_times": ["r²SCAN ground state, with core levels and field gradients, in VASP, 2 runs (174 to 175 atoms): 697 to 704 s each on 16 vCPUs (AMD EPYC).", "r²SCAN single point with a core hole, and its absorption at that density, in VASP, 2 runs (174 to 175 atoms): 1,703 to 2,400 s each on 16 vCPUs (AMD EPYC).", "r²SCAN single point with half a core hole, and its absorption at that density, in VASP, 2 runs (174 to 175 atoms): 2,309 to 2,350 s each on 16 vCPUs (AMD EPYC, Intel Xeon).", "LAK single point with a core hole, and its absorption at that density, in VASP, 2 runs (174 to 175 atoms): 1,545 to 2,060 s each on 16 vCPUs (AMD EPYC, Intel Xeon).", "LAK ground state, with core levels and field gradients, in VASP, 2 runs (174 to 175 atoms): 704 to 854 s each on 16 vCPUs (Intel Xeon)."]}